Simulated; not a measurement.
{"formula": "CuGeO3", "space_group": "Pmma", "property": "relaxed structure and ground state", "method": {"name": "HSEsol", "program": "dft", "in_general": "The crystal is relaxed with density functional theory in a plane-wave PAW code, using HSEsol, a hybrid of PBEsol with a quarter of exact exchange at short range, with spin. DFT starts from a learned potential's guess (PET-MAD or PET-OMat) where that lies near the starting structure, and from the starting structure too where the guess goes far. A few collinear magnetic orders are tried wherever a moment survives, and the relaxation keeps the starting symmetry unless such an order lowers it. All this is at 0 K, for perfectly ordered crystals, without zero-point energy, spin–orbit coupling, a Hubbard U or long-range dispersion forces. Here r²SCAN relaxes each crystal first and searches its magnetic orders. HSEsol then relaxes it again on a coarser k-mesh, and its energy is corrected to the usual mesh by the change that r²SCAN shows between the two. In HSE06, where we tested it, that leaves an error of about 2 meV per atom in an insulator, and up to 20 in a metal. Where both functionals give a crystal no moments and a gap of over 0.15 eV, and r²SCAN shows that the coarser mesh displaces its structure, that is corrected in the same way.", "caveats": ["HSEsol keeps HSE06's screening length, which HSE06's authors chose partly by its agreement with 13 solids' measured band gaps, and this crystal may have been among them."]}, "values": {"volume_Å3_per_atom": 12.03, "density_g_per_cm3": 5.09, "formation_energy_eV_per_atom": -1.373, "band_gap_eV": 3.99, "least_direct_gap_eV": 3.99, "magnetic_order": "antiferromagnetic", "net_spin_moment_μB_per_formula_unit": 0.0, "largest_atomic_spin_moment_μB": 0.75}, "structure": {"cell": {"a": 8.539, "b": 2.926, "c": 4.814}, "sites": [["Cu", "2a", 0, 0, 0], ["Ge", "2f", 0.25, 0.5, 0.4166], ["O", "2e", 0.25, 0, 0.6211], ["O", "4j", 0.0841, 0.5, 0.2099]], "relaxed_in": "HSEsol", "starting_structure": "a measured one from the Crystallography Open Database", "before_relaxation": {"space_group": "Pmma", "cell": {"a": 8.47, "b": 2.941, "c": 4.81}, "sites": [["Cu", "2a", 0, 0, 0], ["Ge", "2f", 0.25, 0.5, 0.4257], ["O", "2e", 0.25, 0, 0.63], ["O", "4j", 0.0838, 0.5, 0.2187]]}}, "measured": ["Measured at an unlisted temperature: a = 8.470 Å, b = 2.941 Å and c = 4.810 Å (Monatshefte für Chemie 98, 1352, 1967; COD 1539510). The relaxed volume is 0.4% larger. In the measured cell, the relaxed fractional coordinates put every atom within 0.05 Å of its measured place."], "notes_on_the_results": {"notes": ["Relaxed CuGeO₃: space group Pmma, 10 atoms in the primitive cell, 12.03 Å³ per atom, 5.09 g/cm³", "Neighbours: Cu has 4 O at 1.92 Å [CuO₄ square, angles 81 to 99°]. Ge has 4 O (2 at 1.73 and 2 at 1.76 Å) [GeO₄ tetrahedron]. O1 has 2 Ge at 1.76 Å (112° apart). O2 has 1 Ge at 1.73 Å and 2 Cu at 1.92 Å. The shortest Cu–Cu distance is 2.93 Å, Ge–Ge 2.93 Å and Cu–Ge 3.27 Å.", "The strongest bonds, judged by their lengths, form layers, and the shortest contact between those is Cu–O at 2.81 Å.", "Formation energy: −1.373 eV per atom, from fcc Cu (space group Fm-3m), Ge (space group Fd-3m) and O₂ molecules.", "Magnetism: antiferromagnetic, with no net moment. Spins are opposed in all of the Cu–Cu pairs at 2.93 Å. The spins form alternating (210) layers, 2.4 Å apart. The moments within atomic spheres, whose radii are about 0.4 of each atom's shortest bond and so grow with it, are Cu ±0.75 μB. r²SCAN searched the magnetic orders from 13 collinear starts, and its best with opposed spins was then relaxed in HSEsol, as were parallel spins. In HSEsol it lies 9.4 meV per Cu below them. In r²SCAN itself, the best order with opposed spins lies 26 meV per Cu below parallel spins.", "r²SCAN had relaxed the crystal to 12.15 Å³ per atom.", "Band gap (HSEsol): 3.99 eV, direct. That is in the zone of the magnetic cell, which is twice as large as the crystal's primitive cell and folds its bands. On this structure r²SCAN's gap is 1.77 eV, and its least direct gap is 2.02 eV."]}, "run_times": {"this_calculation": ["r²SCAN single point, 18 runs: from 5 s (10 atoms, 60 k-points, light settings) to 59 s (10 atoms, 324 k-points, spin-polarised) on 4 vCPUs, summing to 6.0 min.", "r²SCAN single point (20 atoms, 180 k-points, spin-polarised): 72 s on 16 vCPUs (AMD EPYC).", "r²SCAN relaxation, 4 runs (spin-polarised): from 17 s (10 atoms, 324 k-points, 2 steps) to 38 s (10 atoms, 150 k-points, 11 steps) on 16 vCPUs (AMD EPYC), summing to 1.9 min.", "HSEsol single point, 4 runs (spin-polarised): from 43 s (10 atoms, 48 k-points) to 2.2 min (20 atoms, 24 k-points) on 16 vCPUs (AMD EPYC), summing to 5.2 min.", "PBEsol+U single point, 4 runs (spin-polarised): from 8 s (10 atoms, 30 k-points) to 21 s (20 atoms, 12 k-points) on 4 vCPUs (Intel Xeon), summing to 52 s.", "PBEsol+U search for the lowest filling of the orbitals, 2 runs (spin-polarised, light settings): 15 s (20 atoms, 12 k-points) and 23 s (10 atoms, 30 k-points) on 4 vCPUs (Intel Xeon).", "HSEsol relaxation, 2 runs (spin-polarised, 8 steps): 7.3 min (10 atoms, 48 k-points) and 8.3 min (20 atoms, 24 k-points) on 16 vCPUs (AMD EPYC).", "r²SCAN single point with band energies, 4 runs (20 atoms, 180 k-points, spin-polarised): from 38 s (bands at 10 k-points) to 89 s (bands at 69 k-points) on 16 vCPUs, summing to 3.6 min.", "HSEsol single point with band energies (20 atoms, 32 k-points, bands at 2 k-points, spin-polarised): 3.6 min on 16 vCPUs (Intel Xeon).", "Together these used 8.8 vCPU-hours."]}}